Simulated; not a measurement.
{"formula": "Na3AsS3", "space_group": "P2_13", "property": "point defect", "of": {"defect": "Mg on Na's site", "site": ["Na", "4a", 0.8183, 0.8183, 0.8183]}, "method": {"name": "HSE06 supercell at one k-point, with the atoms held where r²SCAN left them after a search in PBEsol, and corrected for its size", "program": "VASP 6.6.1, with our DFT code for the band gap and the permittivities, and pydefect 0.10.1 for the correction"}, "notes": ["Charges from +1 to −3 were calculated, in a supercell of 56 atoms whose images lie 12.1 Å apart. There, at one mean-value k-point, away from Γ, VASP relaxed 22 defect structures with PBEsol, and then, with r²SCAN, the best at each charge that the defect held. A relaxation stops, often at its first step in the second functional, once it is predicted to gain under 4 meV more in the first or 8 meV in the second, and that gain is counted. One that runs out of steps may have up to 50 meV left. The size correction (after Kumagai and Oba) uses a static permittivity of 9.9. Of three sites it is on the one that is lowest at a charge of +1, by 0.09 and 0.68 eV in PBEsol. Its other charges were started only there, and on another site its levels may differ.", "The remaining notes are on the crystal's structure and ground state.", "The gap in r²SCAN is typically 20 to 30% too narrow, by our tests."], "caution": "Some of these results are doubtful; see the notes after them.", "structure": {"cell": {"a": 8.533}, "sites": [["Na", "4a", 0.0814, 0.0814, 0.0814], ["Na", "4a", 0.3115, 0.3115, 0.3115], ["Na", "4a", 0.8183, 0.8183, 0.8183], ["As", "4a", 0.5278, 0.5278, 0.5278], ["S", "12b", 0.0016, 0.2245, 0.3948]], "relaxed_in": "r²SCAN", "starting_structure": "a measured one from the Crystallography Open Database"}, "values": {"host_band_gap_eV": 3.43, "stable_charges": null, "transition_levels": [{"charges": "+1/-1", "above_valence_band_eV": 2.4, "below_conduction_band_eV": 1.03}, {"charges": "-1/-3", "above_valence_band_eV": null, "below_conduction_band_eV": null}]}, "ground_state": {"method": "r²SCAN", "program": "our DFT code", "energy_above_hull_meV_per_atom": 0, "magnetic_order": "none"}, "notes_on_the_results": {"notes": ["VASP then ran HSE06 on five of the defect's structures and on the perfect cell, with the atoms held. Those are the states that were stable in r²SCAN or might become so, and the hybrid hasn't tested any other charge. The valence-band top is the perfect cell's highest level, moved by r²SCAN's step from its k-point to the true top, and the gap of 3.4 eV is HSE06's by our DFT code.", "The study in r²SCAN has these doubts. At a charge of −3, but for the move of the conduction-band bottom to HSE06's, electrons are bound hardly more deeply than in the perfect crystal, if at all, and may lie on the host. So that charge isn't counted. Whether a charge more negative than −1 is stable isn't known, since that turns on an energy that this method can't give. The hybrid ran only on its structures, so a level beside a charge of −3 isn't settled here either.", "As the Fermi level rises through the gap, the defect's charge seems to go from +1 to −1, then −3. (+1/−1) lies 2.40 eV above the valence-band top and 1.03 eV below the conduction-band bottom. It takes more than one electron at once (negative U), and there the charge 0 lies 0.22 eV higher. (−1/−3) isn't settled, and came out 3.26 eV above the valence-band top and 0.17 eV below the conduction-band bottom. It takes more than one electron at once (negative U), and there the charge −2 lies 0.12 eV higher.", "Counting from the valence-band top, the study from r²SCAN's energies, in the same gap, has (+1/−1) at 2.35 eV; (−1/−3) at 3.19 eV. Not all of that study's levels are settled.", "At a charge of +1, it has 6 S at 2.63 to 2.78 Å and 3 Na at 3.37 to 3.40 Å, where Na had 6 S at 2.83 to 3.00 Å and 3 Na at 3.35 Å. At a charge of −1, it has 4 S at 2.43 to 2.63 Å and 2 Na at 3.16 to 3.28 Å, where Na had 6 S at 2.83 to 3.00 Å and 3 Na at 3.35 Å (of which 1 Na is now 3.66 Å away and 2 S are now 3.30 to 3.42 Å away), and lies 0.3 Å off the site, and one Na atom has moved 1.2 Å towards the defect's site. At a charge of −3, it has 5 S at 2.56 to 2.78 Å and 3 Na at 3.18 to 3.41 Å, where Na had 6 S at 2.83 to 3.00 Å and 3 Na at 3.35 Å (of which 1 S is now 3.24 Å away), and one Na atom has moved 1.2 Å towards the defect's site.", "That near the conduction-band bottom, and at so high a charge, (−1/−3) may not lie in the gap at all, given the error of the correction for the cell's size.", "This Mg has its usual valence at a charge of +1, so at −1 and −3 the last electrons may be trapped on the host's atoms beside it, or lie in its own 3s shell. Only the nearest neighbours are listed, so longer bonds may be left out.", "HSE06 often makes so wide a gap too narrow, by a few tenths of an eV or, in the widest, by over 2 eV, so levels may lie further from one edge or both than is given, and one just inside the true gap may be missed.", "The remaining notes are on the crystal's structure and ground state.", "Learned potentials relaxed some other structures of this formula and put them higher, and DFT didn't calculate them, so one may still be lower."], "on_the_method": {"known_error": "Twenty donors' levels were 0.13 eV from measured ones on average, but the eight deeper than 0.1 eV were 0.3 off and the worst 1.2."}}, "run_times": {"this_property": ["Our DFT code, r²SCAN single point (28 atoms, 3×3×3 k-mesh): 9 s on 4 vCPUs (Intel Xeon 6975P-C).", "Our DFT code, HSE06 single point with band energies (28 atoms, 3×3×3 k-mesh, bands at 2 k-points): 3.1 min on 16 vCPUs (Intel Xeon).", "Our DFT code, r²SCAN single point with band energies (28 atoms, 32 k-points, bands at 4 k-points): 14 s on 4 vCPUs (AMD EPYC).", "Our DFT code, r²SCAN DFPT Γ-point phonons, permittivity and Born charges with their ground state (28 atoms, 32 k-points, further k-points of its own for the field's response): 88 s on 16 vCPUs (AMD EPYC).", "pydefect, finite-size charge corrections, 27 runs: 2 to 4 s each on 4 vCPUs, summing to 82 s.", "Its runs, timed or not, include those on the perfect crystal, and the semilocal search for the defect's structures."]}}